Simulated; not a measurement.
{"formula": "CsTi2Cl7", "space_group": "P2/c", "property": "electric field gradients and quadrupole couplings", "method": {"name": "r²SCAN+U+rVV10 (U = 1.4 eV on Ti)", "program": "dft", "known_error": "In our tests on 74 crystals, none a known magnet or with a U, 83 quadrupole couplings lay typically 10% from the measured ones, but small ones can be far off, and in four salts with nearly degenerate d orbitals Fe's Mössbauer splittings were mostly 1.6 to 3 times too large."}, "notes": ["The gradients are for atoms at rest. Vzz is the tensor's principal value of largest size. A coupling is the size of eQVzz/h, for the isotope's tabulated quadrupole moment Q (Stone, IAEA, INDC(NDS)-0833, 2021). A site's number counts its element's sites in the structure's order.", "The gradients are those of the magnetic state, whose order, uneven filling of the orbitals or slight distortion can give a site a gradient or an asymmetry that the structure's symmetry forbids. Where it makes a site's atoms differ, the largest is given. An NQR line leaves out the hyperfine field of that order, which would split it.", "The remaining notes are on the crystal's structure and ground state.", "In our tests on five chlorides and bromides, the gap in r²SCAN with a U was up to 1.5 eV too narrow.", "r²SCAN+U+rVV10 can choose the wrong magnetic order, or give one to a crystal that really has none.", "A U can give moments to a compound with one d electron that really has none, as it does the metal SrVO₃, and VO₂, whose ions really pair."], "caution": "The crystal's structure or ground state is in some doubt; see the notes after the results.", "values": {"sites": {"Cs": {"Vzz_1e21_V_per_m2": -1.9, "asymmetry": 0.71, "isotope": "133Cs", "quadrupole_coupling_size_MHz": 0.157, "highest_NQR_line_MHz": 0.032}, "Ti": {"Vzz_1e21_V_per_m2": 5.56, "asymmetry": 0.07, "isotope": "49Ti", "quadrupole_coupling_size_MHz": 33.2, "highest_NQR_line_MHz": 7.11}, "Cl1": {"Vzz_1e21_V_per_m2": 9.05, "asymmetry": 0.3, "Vzz_axis": "at 27° to its shortest bond (to Ti)", "isotope": "35Cl", "quadrupole_coupling_size_MHz": 17.9, "highest_NQR_line_MHz": 9.07}, "Cl2": {"Vzz_1e21_V_per_m2": 6.28, "asymmetry": 0.28, "Vzz_axis": "towards a neighbouring Ti", "isotope": "35Cl", "quadrupole_coupling_size_MHz": 12.4, "highest_NQR_line_MHz": 6.29}, "Cl3": {"Vzz_1e21_V_per_m2": -7.32, "asymmetry": 0.44, "Vzz_axis": "at 89° to its shortest bond (to Ti)", "isotope": "35Cl", "quadrupole_coupling_size_MHz": 14.5, "highest_NQR_line_MHz": 7.46}, "Cl4": {"Vzz_1e21_V_per_m2": -6.72, "asymmetry": 0.51, "Vzz_axis": "at 89° to its shortest bond (to Ti)", "isotope": "35Cl", "quadrupole_coupling_size_MHz": 13.3, "highest_NQR_line_MHz": 6.92}}}, "structure": {"cell": {"a": 6.916, "b": 6.232, "c": 12.014, "beta": 92.28}, "sites": [["Cs", "2e", 0, 0.1239, 0.25], ["Ti", "4g", 0.4281, 0.2593, 0.5683], ["Cl", "2f", 0.5, 0.9217, 0.25], ["Cl", "4g", 0.1356, 0.377, 0.6237], ["Cl", "4g", 0.2746, 0.0821, 0.9972], ["Cl", "4g", 0.383, 0.4245, 0.3822]], "relaxed_in": "r²SCAN+U+rVV10 (U = 1.4 eV on Ti)", "starting_structure": "a measured one from the Crystallography Open Database"}, "ground_state": {"method": "r²SCAN+U+rVV10", "program": "dft", "energy_above_hull_meV_per_atom": 0, "magnetic_order": "antiferromagnetic", "kind_of_order_is_decided_in_this_method": false}, "notes_on_the_results": {"notes": ["By Löwdin's projections, Cl1's p orbital along the axis of Vzz holds 1.74 electrons, and the two across it 1.87 each on average; Cl3's p orbital along the axis of Vzz holds 1.89 electrons, and the two across it 1.79 each on average; Cl4's p orbital along the axis of Vzz holds 1.89 electrons, and the two across it 1.78 each on average. These counts move charge from anions to cations, so they compare only between sites with like neighbours, and to about 0.03 electron. In our tests an imbalance of under 0.2 electron followed the gradient poorly.", "The remaining notes are on the crystal's structure and ground state.", "The electrons with a U may settle in several states, and this is the lowest that a search found in this cell."]}, "run_times": {"this_property": ["r²SCAN+U+rVV10 single point with electric field gradients (40 atoms, 48 k-points, spin-polarised): 58 s on 16 vCPUs (AMD EPYC).", "r²SCAN+U+rVV10 single point (40 atoms, 48 k-points, spin-polarised): 1.8 min on 16 vCPUs (AMD EPYC).", "Together these used 43 vCPU-minutes."]}}